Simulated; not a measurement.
{"formula": "Cs2P3Se6", "space_group": "P2_1/c", "property": "band gap", "method": {"name": "HSE06, without phonons or spin–orbit coupling, but for the values that name the coupling", "program": "dft", "known_error": "In our tests on 150 semiconductors to which it gave 1 to 4 eV, HSE06 missed the measured gap by 0.3 eV on average, and was up to about 1 eV too narrow in ionic ones."}, "notes": ["Coordinates of k are in the reciprocal axes of the conventional cell."], "structure": {"cell": {"a": 10.903, "b": 10.611, "c": 15.117, "beta": 126.82}, "sites": [["Cs", "4e", 0.1538, 0.5016, 0.1781], ["Cs", "4e", 0.2567, 0.5005, 0.7461], ["P", "4e", 0.1355, 0.701, 0.4419], ["P", "4e", 0.3527, 0.6815, 0.0572], ["P", "4e", 0.4953, 0.5492, 0.5631], ["Se", "4e", 0.0022, 0.2126, 1.0006], ["Se", "4e", 0.0257, 0.7482, 0.2724], ["Se", "4e", 0.2419, 0.5003, 0.4821], ["Se", "4e", 0.2973, 0.0114, 0.5097], ["Se", "4e", 0.4621, 0.7354, 0.2249], ["Se", "4e", 0.4863, 0.7444, 0.4948]], "relaxed_in": "r²SCAN+rVV10", "starting_structure": "a measured one from the Crystallography Open Database"}, "values": {"band_gap_eV": 2.2, "gap_type": "indirect", "valence_top_at": "Γ", "conduction_bottom_at": "zone-boundary point k = (0.5, 0.5, 0)", "least_direct_gap_eV": 2.27, "least_direct_gap_at": "Γ", "band_gap_with_spin_orbit_eV": 2.18}, "ground_state": {"method": "r²SCAN+rVV10", "program": "dft", "energy_above_hull_meV_per_atom": 0, "band_gap_eV": 1.6, "magnetic_order": "none"}, "notes_on_the_results": {"notes": ["The gap with spin–orbit coupling is HSE06's, less the 0.02 eV that the coupling takes from the gap in r²SCAN on this structure."]}, "run_times": {"this_property": ["HSE06 single point with band energies (44 atoms, 4 k-points, bands at 4 k-points): 72 s on 32 vCPUs (Intel Xeon).", "r²SCAN single point, 2 runs (44 atoms): 15 s (8 k-points) and 47 s (36 k-points) on 16 vCPUs (Intel Xeon).", "r²SCAN single point with band energies, 2 runs (44 atoms, 8 k-points): 51 s (bands at 32 k-points) and 55 s (bands at 21 k-points) on 16 vCPUs (Intel Xeon).", "r²SCAN+SOC single point with band energies (44 atoms, 8 k-points, with a search for the band edges over many further k-points): 3.6 min on 16 vCPUs (Intel Xeon).", "Together these used 2.3 vCPU-hours.", "Of these, the runs added for a study of the band edges with spin–orbit coupling (methods run: r²SCAN, r²SCAN+SOC) used 1.7 vCPU-hours.", "A calculation may also rest on runs that weren't added for it."]}}